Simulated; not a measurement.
{"material": "amorphous Si₇₇Y₂₃ oxide", "family": "silicate glasses and oxynitrides", "design": {"base": "Si", "second": "Y", "second_percent": 23, "third": null, "third_percent": 0, "fourth": null, "fourth_percent": 0, "nitrogen": 0}, "nominal_atomic_percent": {"O": 65.34, "Si": 26.69, "Y": 7.97}, "method": "One cell of this glass, which learned potentials quenched from the melt and DFT then relaxed. One cell's values scatter about the glass's. Springs kept the hot anions from pairing. So fast a quench leaves more disorder than a real glass has, and the composition may really crystallise or unmix. VASP then calculated the cells in r²SCAN+rVV10 at one k-point, without spin. A cell counts as relaxed if no force is over 0.15 eV/Å. A learned potential proposes how the ions follow a strain or a field, and directions in which it slides are pinned. That can leave one cell's modulus a fifth too high. The moduli are Voigt's averages, an upper bound. Neighbours are counted within 1.32 times the cation's usual distance to its three nearest anions, and their means are over the cations. The mean bond length averages each kind of bond's median. The formation energy is from the elements' crystals and molecules, whose runs had their own cutoff and k-meshes, with no correction. The electrons' responses are plain r²SCAN's. The spectrum is of independent electrons on a finer mesh, with the empty bands raised by HSE06's shift. Tauc's line is fitted where α is 30,000 to 200,000 per cm, and no gap is given where it ends well below the cells' lowest transitions. The index is at 633 nm, from ε∞ in a finite field, with that spectrum's dispersion.", "check_against_measurements": {"summary": "Against measurements on dense films and bulk glasses of oxides and oxynitrides, this method's mean error, and its root-mean-square error in a change, were: density 1% low and 5% (45 cases); Young's modulus 18% low and 21% (29 cases); index 1% high and 3% (34 cases); dielectric constant κ 3% low and 37% (76 cases); Tauc gap 13% low and 23% (31 cases, and 1 with no value). Over amorphous materials of all sorts, they were 1% high and 2% for 50 bond lengths, and 1% high and 13% for 53 coordination numbers. No formation energy or thermal conductivity was compared.", "properties": {"density": {"bar": "met", "least_change_taken_as_resolved": "12%"}, "Young's modulus": {"bar": "missed, with an error in a change of 21% (23% among films), against a bar of 11% and 64% for predicting no change", "least_change_taken_as_resolved": "26%"}, "refractive index": {"bar": "missed, with an error in a change of 4.1% among films, against a bar of 3.5% and 19% for predicting no change", "least_change_taken_as_resolved": "7%"}, "dielectric constant κ": {"bar": "missed, with an error in a change of 37% (45% among films), against a bar of 15% and 90% for predicting no change", "least_change_taken_as_resolved": "45%"}, "Tauc gap": {"bar": "missed, with an error in a change of 23%, against a bar of 9% and 39% for predicting no change", "least_change_taken_as_resolved": "26%"}, "mean bond length": {"bar": "missed, with an error in a change of 2.7% among films, against a bar of 2% and 22% for predicting no change", "least_change_taken_as_resolved": "4%"}, "mean coordination number": {"bar": "missed, with an error in a change of 13% (15% among films), against a bar of 10% and 69% for predicting no change", "least_change_taken_as_resolved": "17%"}}}, "atoms_in_the_cell": {"O": 66, "Si": 27, "Y": 8}, "density_g_per_cm3": 2.901, "youngs_modulus_gpa": 61.083, "mean_coordination": 4.486, "mean_bond_length_angstrom": 1.845, "formation_energy_ev_per_atom": -3.177, "static_dielectric_constant": 6.176, "refractive_index": 1.582, "tauc_gap_ev": 6.58, "bulk_modulus_gpa": 29.766, "shear_modulus_gpa": 26.375, "electronic_dielectric_constant": 2.467, "hse06_gap_between_levels_at_gamma_ev": 5.757, "failures": [], "structure_from_the_learned_potential": {"cubic_cell_side_angstrom": 11.321, "positions_angstrom": {"O": [[10.776, 9.225, 8.457], [6.471, 4.605, 1.282], [1.272, 4.197, 0.909], [1.297, 4.986, 3.372], [6.857, 9.413, 0.379], [3.697, 6.389, 8.263], [10.774, 2.784, 10.662], [0.625, 2.752, 4.52], [10.234, 0.718, 4.519], [2.262, 4.674, 9.714], [3.225, 11.256, 7.389], [7.995, 1.066, 6.586], [10.953, 5.028, 5.395], [8.929, 2.7, 8.584], [4.352, 8.87, 7.502], [1.974, 0.24, 10.686], [10.526, 10.975, 10.564], [6.466, 3.425, 3.515], [9.51, 9.743, 3.592], [6.443, 7.652, 9.72], [1.653, 1.958, 8.234], [4.694, 1.106, 3.219], [2.823, 8.261, 3.26], [1.897, 8.305, 0.729], [0.047, 6.913, 9.516], [6.754, 5.98, 3.586], [10.276, 0.306, 1.899], [8.743, 4.251, 10.822], [3.764, 1.89, 0.095], [8.839, 7.469, 2.386], [10.13, 7.397, 4.648], [7.634, 8.251, 4.572], [8.478, 7.336, 11.154], [5.086, 7.815, 4.397], [2.156, 4.509, 5.857], [10.399, 2.181, 6.625], [10.704, 6.29, 0.885], [7.368, 4.148, 5.871], [6.926, 0.065, 4.339], [4.699, 4.239, 5.316], [2.871, 6.122, 1.602], [0.782, 10.573, 3.325], [6.454, 6.537, 6.198], [1.902, 8.289, 8.231], [1.173, 0.64, 5.898], [0.034, 7.173, 6.874], [10.279, 8.974, 0.854], [5.761, 10.906, 6.636], [8.962, 6.09, 6.685], [5.828, 2.014, 5.687], [6.825, 0.9, 1.761], [4.829, 4.804, 10.158], [4.524, 8.144, 1.155], [5.549, 10.047, 2.523], [8.347, 1.642, 10.881], [8.454, 9.685, 9.78], [3.159, 2.118, 5.97], [2.668, 11.298, 1.743], [3.898, 3.848, 7.804], [8.796, 4.433, 2.659], [9.672, 0.154, 8.177], [3.679, 9.942, 5.157], [3.422, 3.607, 2.462], [7.153, 5.081, 8.354], [2.916, 7.505, 5.882], [4.531, 10.603, 0.062]], "Si": [[2.279, 1.192, 7.028], [6.121, 3.483, 5.113], [0.941, 4.347, 4.81], [10.538, 10.962, 3.352], [11.224, 1.585, 5.411], [3.5, 3.707, 6.258], [7.234, 4.7, 2.71], [3.045, 7.759, 1.718], [7.481, 5.449, 6.877], [4.299, 10.267, 6.727], [3.213, 7.7, 7.498], [3.303, 0.35, 0.282], [9.181, 2.814, 10.184], [6.669, 0.656, 5.821], [9.654, 7.528, 0.98], [2.291, 4.643, 2.121], [3.609, 8.314, 4.668], [9.918, 10.317, 9.25], [7.525, 8.501, 10.45], [10.319, 6.42, 5.916], [3.727, 4.928, 9.026], [0.317, 7.873, 8.293], [6.037, 0.218, 2.985], [9.046, 8.221, 3.798], [9.211, 1.536, 7.523], [5.331, 9.543, 0.999], [6.496, 7.113, 4.7]], "Y": [[6.856, 5.532, 10.377], [0.678, 10.325, 0.812], [1.303, 6.274, 11.013], [5.199, 2.763, 1.564], [1.627, 2.54, 10.285], [2.681, 0.365, 3.83], [8.589, 11.199, 0.586], [10.249, 4.186, 1.157]]}}, "structure_relaxed_by_dft": {"cubic_cell_side_angstrom": 11.307, "positions_angstrom": {"O": [[10.765, 9.222, 8.419], [6.463, 4.613, 1.287], [1.272, 4.179, 0.919], [1.326, 4.988, 3.381], [6.858, 9.391, 0.379], [3.707, 6.369, 8.259], [10.76, 2.782, 10.645], [0.639, 2.75, 4.509], [10.206, 0.739, 4.502], [2.258, 4.67, 9.708], [3.223, 11.238, 7.382], [7.99, 1.07, 6.578], [10.927, 5.027, 5.367], [8.912, 2.72, 8.568], [4.348, 8.851, 7.505], [1.977, 0.234, 10.657], [10.525, 10.958, 10.548], [6.462, 3.416, 3.513], [9.481, 9.75, 3.564], [6.431, 7.638, 9.704], [1.647, 1.958, 8.22], [4.687, 1.106, 3.22], [2.804, 8.255, 3.25], [1.893, 8.29, 0.71], [0.009, 6.92, 9.524], [6.754, 5.974, 3.598], [10.267, 0.334, 1.883], [8.731, 4.244, 10.828], [3.774, 1.885, 0.087], [8.817, 7.464, 2.386], [10.115, 7.416, 4.649], [7.61, 8.257, 4.571], [8.475, 7.33, 11.137], [5.063, 7.792, 4.379], [2.14, 4.501, 5.88], [10.391, 2.201, 6.612], [10.685, 6.269, 0.894], [7.347, 4.144, 5.872], [6.925, 0.066, 4.331], [4.683, 4.234, 5.308], [2.871, 6.111, 1.593], [0.778, 10.577, 3.315], [6.43, 6.535, 6.203], [1.901, 8.259, 8.248], [1.157, 0.628, 5.892], [0.039, 7.14, 6.876], [10.269, 8.966, 0.859], [5.761, 10.882, 6.629], [8.941, 6.09, 6.666], [5.811, 2.005, 5.684], [6.819, 0.895, 1.752], [4.829, 4.779, 10.163], [4.521, 8.125, 1.149], [5.543, 10.031, 2.521], [8.334, 1.627, 10.845], [8.453, 9.672, 9.76], [3.147, 2.108, 5.954], [2.677, 11.274, 1.729], [3.9, 3.827, 7.805], [8.793, 4.431, 2.665], [9.675, 0.177, 8.166], [3.677, 9.925, 5.155], [3.438, 3.597, 2.456], [7.147, 5.074, 8.357], [2.903, 7.492, 5.882], [4.537, 10.579, 0.048]], "Si": [[2.268, 1.181, 7.017], [6.106, 3.474, 5.109], [0.944, 4.347, 4.81], [10.519, 10.966, 3.337], [11.207, 1.59, 5.398], [3.492, 3.696, 6.258], [7.227, 4.697, 2.718], [3.038, 7.747, 1.711], [7.464, 5.446, 6.876], [4.298, 10.246, 6.722], [3.21, 7.678, 7.498], [3.311, 0.344, 0.265], [9.166, 2.814, 10.169], [6.665, 0.652, 5.815], [9.643, 7.517, 0.986], [2.302, 4.633, 2.121], [3.591, 8.301, 4.662], [9.915, 10.311, 9.227], [7.521, 8.489, 10.425], [10.302, 6.417, 5.903], [3.728, 4.911, 9.025], [0.31, 7.86, 8.286], [6.03, 0.22, 2.983], [9.023, 8.227, 3.795], [9.202, 1.554, 7.509], [5.333, 9.524, 0.996], [6.478, 7.112, 4.703]], "Y": [[6.848, 5.522, 10.38], [0.687, 10.31, 0.8], [1.289, 6.263, 10.993], [5.208, 2.758, 1.542], [1.619, 2.529, 10.27], [2.678, 0.374, 3.812], [8.578, 11.18, 0.587], [10.243, 4.158, 1.174]]}}, "run_times": ["melt and quench on the learned potential PET-MAD-S 1.6 (with VASP's single points, to correct its pressure), 6 runs (98 to 101 atoms): 4,347 to 7,989 s each on 4 vCPUs (AMD EPYC, Intel Xeon).", "r²SCAN+rVV10 relaxation in VASP, 6 runs (98 to 101 atoms): 223 to 886 s each on 16 vCPUs (AMD EPYC, Intel Xeon).", "r²SCAN response to a field in VASP, 4 runs (101 atoms): 926 to 1,948 s each on 16 vCPUs (AMD EPYC, Intel Xeon).", "r²SCAN+rVV10 force constants in VASP, 4 runs (101 atoms): 650 to 3,383 s each on 16 vCPUs (AMD EPYC).", "r²SCAN+rVV10 elastic constants in VASP, 6 runs (98 to 101 atoms): 940 to 1,371 s each on 16 vCPUs (AMD EPYC).", "HSE06 levels in VASP, 4 runs (101 atoms): 181 to 242 s each on 16 vCPUs (AMD EPYC).", "r²SCAN optical spectrum in VASP, 4 runs (101 atoms): 385 to 689 s each on 16 vCPUs (AMD EPYC, Intel Xeon)."]}